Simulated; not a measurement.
{"formula": "Zr2VRu5B2", "space_group": "P4/mbm", "property": "relaxed structure and formation energy", "method": {"name": "r²SCAN", "program": "dft", "known_error": "On alloys and other crystals with few anions or none in our tests, it missed measured formation enthalpies by 0.05 eV per atom and volumes by 1.5% on average. Its competing phases and elements may have used any of our builds. Put on one zero, their energies agreed within 0.13 meV per atom in nine of ten, but about one magnetic run in fifty ended in another state."}, "notes": ["A learned potential took the relaxation's first steps, and DFT finished it. No distortion of lower symmetry was looked for, except any that an order of spins or orbitals brings, so the crystal may be unstable against one.", "The hull is built from a list of measured and predicted phases of these elements, in the same method. Most of those were relaxed by a learned potential and then loosely by DFT, which in a few left the potential's cell as it was.", "In our tests the cohesive energies of 22 transition metals missed by 0.4 eV per atom on average, and a compound carries its elements' errors in proportion.", "The states at the Fermi level are averaged over about 0.1 eV.", "A label such as Ru1 counts that element's sites, in the structure's order.", "Our list of phases has no other structure of this formula, so none was compared."], "values": {"formation_energy_eV_per_atom": -0.687, "energy_above_hull_meV_per_atom": 0, "cohesive_energy_eV_per_atom": 6.68, "band_gap_eV": 0.0, "states_at_fermi_level_per_eV_per_atom": 0.3, "unenhanced_sommerfeld_coefficient_mJ_per_K2_per_mol_of_atoms": 0.7, "density_g_per_cm3": 9.51, "volume_Å3_per_atom": 13.27, "magnetic_order": "none", "dimensions_of_bonding": 3, "is_polar": false, "nearest_neighbours_Å": {"Ru–B": 2.22, "V–Ru": 2.59, "Zr–B": 2.65}, "neighbours": {"Zr": "3 B (1 at 2.65 and 2 at 2.83 Å), 10 Ru (2 at 2.78, 4 at 2.85 and 4 at 2.94 Å), 2 Zr at 3.05 Å and 2 V at 3.44 Å", "V": "8 Ru at 2.59 Å, 2 V at 3.05 Å and 4 Zr at 3.44 Å", "Ru1": "4 B at 2.23 Å, 6 Ru (4 at 2.75 and 2 at 3.05 Å) and 4 Zr at 2.78 Å", "Ru2": "2 B at 2.22 Å (87° apart), 2 V at 2.59 Å, 6 Ru at 2.75 to 3.05 Å and 4 Zr (2 at 2.85 and 2 at 2.94 Å)", "B": "6 Ru (4 at 2.22 and 2 at 2.23 Å) and 3 Zr (1 at 2.65 and 2 at 2.83 Å)"}, "lowest_mixture_of_other_formulas": [{"formula": "Zr3Ru5B2", "space_group": "P4/mbm", "share_of_atoms": 0.667, "formation_energy_eV_per_atom": -0.678, "structure_is_from": "Alexandria"}, {"formula": "VB", "space_group": "Cmcm", "share_of_atoms": 0.133, "formation_energy_eV_per_atom": -0.917, "structure_is_from": "the Materials Project"}, {"formula": "Ru", "share_of_atoms": 0.111}, {"formula": "V3Ru5", "space_group": "Pbam", "share_of_atoms": 0.089, "formation_energy_eV_per_atom": -0.29, "structure_is_by_analogy": true}], "energy_above_that_mixture_meV_per_atom": -87}, "structure": {"cell": {"a": 9.325, "c": 3.053}, "sites": [["Zr", "4g", 0.1758, 0.6758, 0], ["V", "2a", 0, 0, 0], ["Ru", "2c", 0, 0.5, 0.5], ["Ru", "8j", 0.0694, 0.2132, 0.5], ["B", "4g", 0.3769, 0.8769, 0]], "relaxed_in": "r²SCAN", "before_relaxation": {"source": "a calculated one from the Alexandria database", "space_group": "P4/mbm", "cell": {"a": 9.397, "c": 3.07}, "sites": [["Zr", "4g", 0.1762, 0.6762, 0], ["V", "2a", 0, 0, 0], ["Ru", "2c", 0, 0.5, 0.5], ["Ru", "8j", 0.0688, 0.2136, 0.5], ["B", "4g", 0.377, 0.877, 0]]}}, "notes_on_the_results": {"notes": ["The formation energy is relative to ω-Zr (lower in r²SCAN than its usual form), bcc V, hcp Ru and α-rhombohedral B.", "The relaxed crystal is itself among the listed phases, one from Alexandria.", "No lower state came from starting with parallel or opposed spins.", "Its electrons could fill whole bands, but these overlap the next by at least 1.40 eV."]}, "run_times": {"relaxation_and_ground_state": ["The learned potential PET-OMat, first guess at the structure, which DFT may not use (20 atoms): 6 s on 4 vCPUs (AMD EPYC).", "r²SCAN single point, 7 runs (20 atoms): from 10 s (144 k-points, light settings) to 29 s (126 k-points, spin-polarised, light settings) on 4 vCPUs (Intel Xeon), summing to 2.2 min.", "r²SCAN single point, 5 runs: from 9 s (20 atoms, 126 k-points, spin-polarised, light settings) to 31 s (40 atoms, 72 k-points, spin-polarised, light settings) on 16 vCPUs (Intel Xeon), summing to 1.7 min.", "r²SCAN relaxation (20 atoms, 144 k-points, 5 steps): 10 s on 16 vCPUs (Intel Xeon).", "r²SCAN single point with band energies (20 atoms, 162 k-points, bands at 114 k-points): 14 s on 16 vCPUs (Intel Xeon).", "Together these used 42 vCPU-minutes."]}}